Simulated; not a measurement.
{"formula": "Ba3ZnSi2", "space_group": "P2_1/c", "property": "band gap under pressure", "method": {"name": "r²SCAN, from cells of slightly less and more volume with the shape and atoms relaxed, at 0 K", "program": "dft", "known_error": "In our tests of r²SCAN on nine mostly stiff crystals without moments, the gap's dE/d ln V was on average 1.0 eV from the measured one and its dE/dP 7 meV per GPa, though a soft crystal's error per GPa can be many times that."}, "structure": {"cell": {"a": 8.002, "b": 11.314, "c": 10.596, "beta": 109.53}, "sites": [["Ba", "4e", 0.2068, 0.0245, 0.3872], ["Ba", "4e", 0.2463, 0.0638, 0.9784], ["Ba", "4e", 0.29, 0.7234, 0.1869], ["Zn", "4e", 0.2177, 0.1786, 0.6729], ["Si", "4e", 0.0312, 0.7068, 0.3774], ["Si", "4e", 0.4487, 0.0455, 0.7259]], "relaxed_in": "r²SCAN", "starting_structure": "a calculated one from the Alexandria database"}, "values": {"gap_slope_with_pressure_meV_per_GPa": -56.0, "gap_slope_with_log_volume_eV": 1.45, "least_direct_gap_slope_with_log_volume_eV": 1.23, "hydrostatic_bulk_modulus_GPa": 25.9}, "ground_state": {"method": "r²SCAN", "program": "dft", "energy_above_hull_meV_per_atom": 42, "band_gap_eV": 0.53, "magnetic_order": "none"}, "notes_on_the_results": {"notes": ["With 2% less and more volume (steps of 0.02 in ln V), and the shape and atoms relaxed, the pressure changes by +0.53 and −0.50 GPa, which is a bulk modulus of 25.9 GPa. Each 1% of volume changes a by 0.51%, b by 0.19% and c by 0.30%, and the angles too.", "The r²SCAN gap changes by −29 meV when squeezed and by +29 meV when stretched, so dE/d ln V is 1.45 eV and dE/dP is −56.0 meV per GPa.", "The least direct gap changes by −25 meV when squeezed and by +24 meV when stretched, so its dE/d ln V is 1.23 eV and its dE/dP is −47.7 meV per GPa.", "The remaining notes are on the crystal's structure and ground state.", "At its size, the gap in r²SCAN is typically 20 to 40% too narrow, by our tests, and can be under half the real one."]}, "run_times": {"this_property": ["r²SCAN relaxation in a fixed cell, 9 runs (24 atoms, 48 k-points): from 18 s (1 step) to 44 s (4 steps) on 16 vCPUs (AMD EPYC), summing to 4.7 min.", "r²SCAN single point with band energies, 3 runs (24 atoms, 24 k-points, bands at 25 k-points): 20 to 26 s each on 16 vCPUs (AMD EPYC), summing to 67 s.", "Together these used 93 vCPU-minutes."]}}